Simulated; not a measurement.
{"formula": "Ce6O5N", "space_group": "C2/m", "property": "plasma frequency and Fermi velocity", "method": {"name": "r²SCAN", "program": "The DFT code and BoltzTraP2 26.3.1", "known_error": "In our tests on 28 metals, its plasma frequencies missed the measured ones by 13% in the median and were mostly too high, most of all in the magnets Fe and FeSn, at 1.7 and 2.6 times the measured."}, "notes": ["BoltzTraP2 interpolated the bands from 6626 irreducible k-points. The sums over the Fermi surface are at 300 K, without spin–orbit coupling. The plasma frequency is Drude's, unscreened. All electrons are taken to have one mean free path λ, which isn't calculated. Correlations that make electrons heavier are left out.", "These are the figures of the magnetic order that is given, and can change much with that order.", "Where Ce's 4f states lie at the Fermi level, their correlation can make the real velocity and plasma frequency far lower.", "The remaining notes are on the crystal's structure and ground state.", "r²SCAN leaves the 4f electron of trivalent Ce at the Fermi level, which can make an insulator a metal. A partly filled 4f shell has several states in r²SCAN, and a calculation can end in one that is up to 0.1 eV per atom above the lowest.", "Without a U, r²SCAN can turn an insulating oxide or halide with moments into a metal.", "r²SCAN can give a metal moments that are too large, or that the real one lacks, and can choose the wrong order."], "values": {"plasma_frequency_eV": 3.3, "rms_fermi_velocity_1e5_m_per_s": 3.89, "resistivity_times_mean_free_path_1e-16_ohm_m2": 19.1, "lowest_plasma_frequency_eV": 2.98, "highest_plasma_frequency_eV": 3.78, "resistivity_times_mean_free_path_along_best_axis_1e-16_ohm_m2": 14.4, "resistivity_times_mean_free_path_along_worst_axis_1e-16_ohm_m2": 23.3}, "structure": {"cell": {"a": 6.162, "b": 10.674, "c": 6.156, "beta": 109.51}, "sites": [["Ce", "4i", 0.2514, 0, 0.7474], ["Ce", "8j", 0.2485, 0.3345, 0.7491], ["O", "2a", 0, 0, 0], ["O", "4g", 0, 0.3361, 0], ["O", "4h", 0, 0.1671, 0.5], ["N", "2d", 0, 0.5, 0.5]], "relaxed_in": "r²SCAN", "starting_structure": "a calculated one from the Alexandria database"}, "ground_state": {"method": "r²SCAN", "program": "dft", "energy_above_hull_meV_per_atom": 0, "magnetic_order": "antiferromagnetic"}, "notes_on_the_results": {"notes": ["The plasma frequency is 3.78 eV at 2° from the normal to the ab plane, 3.08 at 2° from a and 2.98 along b, with a root mean square of 3.30. On their own k-mesh, these sums have 0.44 states per eV and atom at the Fermi level.", "The resistivity times λ is 14.4 × 10⁻¹⁶ Ω m² at 2° from the normal to the ab plane, 22.3 at 2° from a and 23.3 along b, with a harmonic mean of 19.1."]}, "run_times": {"this_property": ["r²SCAN single point with band energies, 20 runs (12 atoms, 8×8×8 k-mesh, spin-polarised): from 68 s (bands at 736 k-points) to 4.6 min (bands at 742 k-points) on 16 vCPUs, summing to 48 min.", "BoltzTraP2, band interpolation and Boltzmann transport, 4 runs (12 atoms): from 6 s (20 bands, 129 irreducible k-points) to 37 s (22 bands, 2,227 irreducible k-points) on 4 vCPUs (AMD EPYC), summing to 63 s.", "BoltzTraP2, band interpolation and Boltzmann transport (12 atoms, 22 bands, 6,626 irreducible k-points): 2.0 min on 32 vCPUs (Intel Xeon).", "Together these used 14 vCPU-hours."]}}